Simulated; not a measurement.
{"formula": "AgGa4Al", "space_group": "C2/c", "property": "Bader charges", "method": {"name": "r²SCAN, with Bader's analysis of the density", "program": "our DFT code", "known_error": "In our tests on over 100 crystals, our DFT code's and VASP's mean charges of an element differed by 0.01 e in the median, and by about 0.3 e at most, in perchlorates, where our DFT code's match a calculation with all the electrons."}, "notes": ["Sites are numbered by element in the order of the structure's list, and are given only where an element's atoms differ by 0.05 e or more.", "A Bader charge is not an oxidation state: in a salt it's usually smaller, and in an alloy it also counts how the atoms share the space.", "Our own script averages the atoms' charges, and gives any maximum of the density on a bond between two like atoms of a non-metal or metalloid to those atoms.", "Electrons between the atoms, as in an electride, count as an atom's unless the density has a maximum there."], "structure": {"cell": {"a": 8.581, "b": 9.987, "c": 5.729, "beta": 119.43}, "sites": [["Ag", "4e", 0, 0.0384, 0.25], ["Ga", "8f", 0.1696, 0.4613, 0.7474], ["Ga", "8f", 0.1686, 0.1941, 0.7468], ["Al", "4e", 0, 0.311, 0.25]], "relaxed_in": "r²SCAN", "starting_structure": "a calculated one from the Alexandria database"}, "values": {"mean_charges_e": {"Ag": -0.3, "Ga": -0.14, "Al": 0.86}, "charges_of_unlike_sites_e": {"Ga1": -0.11, "Ga2": -0.17}, "mean_basin_volumes_Å3": {"Ag": 19.3, "Ga": 18.5, "Al": 13.5}}, "ground_state": {"method": "r²SCAN", "program": "our DFT code", "energy_above_hull_meV_per_atom": 123, "magnetic_order": "none"}, "run_times": {"this_property": ["Our DFT code, r²SCAN single point with Bader charges (12 atoms, 441 k-points): 20 s on 16 vCPUs (AMD EPYC)."]}}